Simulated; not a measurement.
{"formula": "Y3AuS6", "space_group": "P-1", "property": "lattice thermal conductivity", "of": {"temperature_K": 300}, "method": {"name": "the phonons' Boltzmann equation with three-phonon, four-phonon and isotope scattering, and wave-like tunnelling between branches, on forces from r²SCAN", "program": "The DFT code, phono3py 4.13 and FourPhonon 1.3, with our own scripts for the force constants", "known_error": "In our test of r²SCAN near 300 K on 44 crystals that are bonded in three dimensions, it lay typically 13% above single crystals' measured values and 50% above polycrystals', and one in ten was off by a factor of 2."}, "notes": ["The crystal is taken as perfectly ordered, and any mixing of its elements on one kind of site, as in a solid solution, would usually lower the conductivity, and greatly if their masses differ widely.", "The conductivity is a mean over directions, for the perfect lattice as it is at 0 K, whether or not that survives to this temperature.", "The force constants were fitted to the forces in 142 randomly displaced supercells, with Born charges found by perturbation theory with r²SCAN.", "The strongest bonds set the cubic forces' share, which says little of a loosely held atom.", "The carriers' medians are weighted by the heat that each mode carries, and that of the free path needn't be the product of the other two. These medians follow whichever modes still carry the heat, so more scattering can raise them.", "Branches are counted from the lowest at each wavevector.", "The phonons' mesh has 945 wavevectors, and a listed mode's share of the heat is that of all its equivalent wavevectors together. The modes nearest Γ also stand for the longer waves that the mesh misses, so their shares, and those of the lowest frequencies, depend on the mesh.", "Tunnelling between branches is in the conductivity, and is left out of the shares of the heat and of the medians.", "An element's sites are numbered in the order in which the structure lists them.", "Wavevectors q are in the reciprocal axes of the conventional cell.", "The values leave out spin–orbit coupling."], "structure": {"cell": {"a": 4.182, "b": 6.691, "c": 8.486, "alpha": 88.7, "beta": 77.9, "gamma": 84.34}, "sites": [["Y", "1a", 0, 0, 0], ["Y", "2i", 0.3682, 0.5468, 0.2701], ["Au", "1b", 0, 0, 0.5], ["S", "2i", 0.1565, 0.6773, 0.5981], ["S", "2i", 0.172, 0.1694, 0.7052], ["S", "2i", 0.4436, 0.2635, 0.0324]], "relaxed_in": "r²SCAN", "starting_structure": "a calculated one from the Open Quantum Materials Database"}, "values": {"conductivity_W_per_m_K": 3.8, "conductivity_by_axis_W_per_m_K": {"a": 3.6, "b": 4.6, "c": 3.1}, "isotopically_pure_conductivity_W_per_m_K": 3.8, "conductivity_in_100_nm_grains_W_per_m_K": 2.3, "conductivity_by_axis_within_one_100_nm_grain_W_per_m_K": {"a": 2.3, "b": 2.8, "c": 2.0}, "frequency_below_which_heat_is_carried_in_100_nm_grains_cm-1": {"50%": 60, "90%": 139}, "percent_of_heat_by_the_lowest_three_branches_in_100_nm_grains": 62, "lattice_thermal_diffusivity_mm2_per_s": 2.3, "isochoric_heat_capacity_MJ_per_m3_K": 1.64, "heat_carriers": {"median_free_path_nm": 52, "median_speed_km_per_s": 2.3, "median_lifetime_ps": 19, "percent_of_heat_capacity_that_carries_half_the_heat": 0.62}, "frequency_below_which_heat_is_carried_cm-1": {"50%": 41, "90%": 115}, "percent_of_heat_by_frequency_cm-1": {"0 to 20": 14, "20 to 40": 35, "40 to 60": 18, "60 to 80": 13, "80 to 100": 7, "100 to 120": 4, "120 to 140": 3, "140 to 160": 2, "over 160": 4}, "percent_of_heat_by_branch": {"1": 19, "2": 31, "3": 26, "4": 4, "5": 3, "6": 3, "7 to 30": 14}, "modes_that_carry_the_most_heat": [{"branch": 3, "at": "q = (0, 1/9, 0)", "equivalent_wavevectors": 2, "frequency_cm-1": 32, "speed_km_per_s": 5.6, "lifetime_ps": 72, "percent_of_heat": 4.4}, {"branch": 3, "at": "q = (1/15, 0, 0)", "equivalent_wavevectors": 2, "frequency_cm-1": 24, "speed_km_per_s": 4.3, "lifetime_ps": 97, "percent_of_heat": 3.3}, {"branch": 2, "at": "q = (1/15, 0, 0)", "equivalent_wavevectors": 2, "frequency_cm-1": 14, "speed_km_per_s": 2.6, "lifetime_ps": 210, "percent_of_heat": 2.7}, {"branch": 2, "at": "q = (0, 0, 1/7)", "equivalent_wavevectors": 2, "frequency_cm-1": 15, "speed_km_per_s": 2.6, "lifetime_ps": 200, "percent_of_heat": 2.6}, {"branch": 2, "at": "q = (1/15, 1/9, 0)", "equivalent_wavevectors": 2, "frequency_cm-1": 20, "speed_km_per_s": 2.7, "lifetime_ps": 120, "percent_of_heat": 1.6}, {"branch": 2, "at": "q = (1/15, −1/9, 0)", "equivalent_wavevectors": 2, "frequency_cm-1": 22, "speed_km_per_s": 3.1, "lifetime_ps": 91, "percent_of_heat": 1.4}, {"branch": 3, "at": "q = (1/15, −1/9, 0)", "equivalent_wavevectors": 2, "frequency_cm-1": 38, "speed_km_per_s": 5.0, "lifetime_ps": 34, "percent_of_heat": 1.3}, {"branch": 3, "at": "q = (0, 1/9, −1/7)", "equivalent_wavevectors": 2, "frequency_cm-1": 41, "speed_km_per_s": 5.0, "lifetime_ps": 30, "percent_of_heat": 1.2}], "heat_capacity_weighted_anharmonic_linewidth_percent_of_frequency": 2.2, "cubic_forces_at_classical_thermal_displacements_percent_of_harmonic": 18, "four_phonon_percent_of_heat_carrying_phonons_scattering": 6, "tunnelling_percent_of_conductivity": 4}, "ground_state": {"method": "r²SCAN", "program": "dft", "energy_above_hull_meV_per_atom": 66, "magnetic_order": "none"}, "notes_on_the_results": {"notes": ["The conductivity would be 7% higher without four-phonon scattering, and unchanged in the relaxation-time approximation.", "Our own correction for the longest sound waves, which phono3py's mesh samples poorly, gives 14% of the conductivity.", "The grains' walls are taken to scatter every phonon. The conductivity in grains includes 0.17 W/(m K) of tunnelling, which was calculated again with the walls' scattering added to the modes' widths. The values by axis within one grain include tunnelling.", "Tunnelling isn't calculated again for the mean values without four-phonon scattering and with one isotope of each element, but is held at 0.17 W/(m K).", "By the fitted force constants, the lowest optical mode at Γ is 68 cm⁻¹, moving the atoms mostly along a, with 54% of its kinetic energy on Y (53% on Y1), 25% on Au and 21% on S (18% on S3); and the lowest mode of the waves that double the cell, at q = (1/2, 0, 0), is 32 cm⁻¹, with 74% of its kinetic energy on Y (72% on Y1) and 21% on S (15% on S3). Under 40 cm⁻¹ the fit can be off by tens of cm⁻¹, and can hide a weak instability. A mode can be low because its atoms are heavy, so these shares needn't show which atom is held most loosely.", "A separate calculation of its harmonic spectrum, by frozen waves, found no imaginary mode at its own wavevectors.", "The remaining notes are on the crystal's structure and ground state.", "At its size, the gap in r²SCAN is typically 20 to 40% too narrow, by our tests, and can be under half the real one."]}, "run_times": {"this_property": ["Drawing of randomly displaced supercells: 1 s on 4 vCPUs (AMD EPYC).", "r²SCAN single point, 98 runs: from 5 s (40 atoms, 8 k-points) to 38 s (50 atoms, 24 k-points) on 16 vCPUs, summing to 22 min.", "r²SCAN single point, 48 runs: from 24 s (30 atoms, 2×2×2 k-mesh) to 47 s (30 atoms, 12 k-points) on 4 vCPUs (Intel Xeon), summing to 30 min.", "r²SCAN DFPT permittivity and Born charges with their ground state (10 atoms, 108 k-points, further k-points of its own for the field's response): 44 s on 16 vCPUs (Intel Xeon).", "phono3py and FourPhonon, phonon Boltzmann transport with three-phonon scattering and randomly sampled four-phonon processes, after a fit of force constants to given forces (10 atoms, 945 three-phonon q-points): 7.5 min on 16 vCPUs (AMD EPYC).", "Together these used 10 vCPU-hours."]}}